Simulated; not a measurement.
{"formula": "SrYAgTe3", "space_group": "P2_1/m", "property": "lattice thermal conductivity", "of": {"temperature_K": 300}, "method": {"name": "the phonons' Boltzmann equation with three-phonon, four-phonon and isotope scattering, and wave-like tunnelling between branches, on forces from r²SCAN+rVV10", "program": "The DFT code, phono3py 4.13 and FourPhonon 1.3, with our own scripts for the force constants", "known_error": "In our test of r²SCAN near 300 K on 44 crystals that are bonded in three dimensions, it lay typically 13% above single crystals' measured values and 50% above polycrystals', and one in ten was off by a factor of 2."}, "notes": ["The crystal is taken as perfectly ordered, and any mixing of its elements on one kind of site, as in a solid solution, would usually lower the conductivity, and greatly if their masses differ widely.", "The conductivity is a mean over directions, for the perfect lattice as it is at 0 K, whether or not that survives to this temperature.", "The force constants were fitted to the forces in 118 randomly displaced supercells, with Born charges found by perturbation theory with r²SCAN.", "The strongest bonds set the cubic forces' share, which says little of a loosely held atom.", "The carriers' medians are weighted by the heat that each mode carries, and that of the free path needn't be the product of the other two. These medians follow whichever modes still carry the heat, so more scattering can raise them.", "The carriers' speed along a direction is only its part that way, and the figures that name no direction are of the mean.", "Branches are counted from the lowest at each wavevector.", "The phonons' mesh has 735 wavevectors, and a listed mode's share of the heat is that of all its equivalent wavevectors together. The modes nearest Γ also stand for the longer waves that the mesh misses, so their shares, and those of the lowest frequencies, depend on the mesh.", "Tunnelling between branches is in the conductivity, and is left out of the shares of the heat and of the medians.", "An element's sites are numbered in the order in which the structure lists them.", "Wavevectors q are in the reciprocal axes of the conventional cell.", "The values leave out spin–orbit coupling.", "The remaining notes are on the crystal's structure and ground state.", "r²SCAN+rVV10 puts Cu's and Ag's filled d levels too high, so such a compound's gap is typically 0.6 to 1.1 eV too narrow, and can close.", "With spin–orbit coupling a gap in r²SCAN+rVV10 is usually too narrow, so it needn't be nearer the real one than the gap without."], "structure": {"cell": {"a": 8.886, "b": 4.399, "c": 9.932, "beta": 104.15}, "sites": [["Ag", "2e", 0.0811, 0.25, 0.082], ["Sr", "2e", 0.1962, 0.25, 0.7511], ["Y", "2e", 0.6774, 0.25, 0.6661], ["Te", "2e", 0.0928, 0.25, 0.3694], ["Te", "2e", 0.5669, 0.25, 0.3434], ["Te", "2e", 0.7408, 0.25, 0.9816]], "relaxed_in": "r²SCAN+rVV10", "starting_structure": "a calculated one from the Alexandria database"}, "values": {"conductivity_W_per_m_K": 1.4, "conductivity_by_axis_W_per_m_K": {"a": 1.2, "b": 2.0, "c": 0.89}, "isotopically_pure_conductivity_W_per_m_K": 1.4, "conductivity_in_100_nm_grains_W_per_m_K": 1.1, "conductivity_by_axis_within_one_100_nm_grain_W_per_m_K": {"a": 0.91, "b": 1.7, "c": 0.59}, "frequency_below_which_heat_is_carried_in_100_nm_grains_cm-1": {"50%": 44, "90%": 108}, "percent_of_heat_by_the_lowest_three_branches_in_100_nm_grains": 47, "lattice_thermal_diffusivity_mm2_per_s": 1.1, "isochoric_heat_capacity_MJ_per_m3_K": 1.29, "heat_carriers": {"median_free_path_nm": 14, "median_speed_km_per_s": 1.6, "median_lifetime_ps": 10, "percent_of_heat_capacity_that_carries_half_the_heat": 1.6}, "heat_carriers_along_the_best_direction": {"median_speed_km_per_s": 1.2, "median_lifetime_ps": 5.6, "percent_of_heat_capacity_that_carries_half_the_heat": 2.6}, "heat_carriers_along_the_worst_direction": {"median_speed_km_per_s": 1.3, "median_lifetime_ps": 24, "percent_of_heat_capacity_that_carries_half_the_heat": 0.21}, "frequency_below_which_heat_is_carried_cm-1": {"50%": 30, "90%": 103}, "percent_of_heat_by_frequency_cm-1": {"0 to 20": 30, "20 to 40": 29, "40 to 60": 10, "60 to 80": 5, "80 to 100": 14, "100 to 120": 6, "120 to 140": 1, "over 140": 4}, "percent_of_heat_by_branch": {"1": 23, "2": 19, "3": 17, "4": 4, "5": 2, "6": 2, "7 to 36": 32}, "modes_that_carry_the_most_heat": [{"branch": 3, "at": "q = (0, 1/15, 0)", "equivalent_wavevectors": 2, "frequency_cm-1": 19, "speed_km_per_s": 3.6, "lifetime_ps": 56, "percent_of_heat": 3.2}, {"branch": 1, "at": "q = (0, 0, 1/7)", "equivalent_wavevectors": 2, "frequency_cm-1": 8, "speed_km_per_s": 1.7, "lifetime_ps": 230, "percent_of_heat": 2.8}, {"branch": 1, "at": "q = (1/7, 0, 0)", "equivalent_wavevectors": 2, "frequency_cm-1": 10, "speed_km_per_s": 1.8, "lifetime_ps": 150, "percent_of_heat": 2.4}, {"branch": 3, "at": "q = (0, 1/15, 1/7)", "equivalent_wavevectors": 4, "frequency_cm-1": 24, "speed_km_per_s": 3.2, "lifetime_ps": 25, "percent_of_heat": 2.0}, {"branch": 2, "at": "q = (1/7, 1/15, 0)", "equivalent_wavevectors": 4, "frequency_cm-1": 14, "speed_km_per_s": 1.8, "lifetime_ps": 72, "percent_of_heat": 1.9}, {"branch": 3, "at": "q = (1/7, 0, 0)", "equivalent_wavevectors": 2, "frequency_cm-1": 15, "speed_km_per_s": 2.5, "lifetime_ps": 61, "percent_of_heat": 1.8}, {"branch": 1, "at": "q = (1/7, 1/15, 0)", "equivalent_wavevectors": 4, "frequency_cm-1": 13, "speed_km_per_s": 1.6, "lifetime_ps": 81, "percent_of_heat": 1.7}, {"branch": 3, "at": "q = (1/7, 0, −1/7)", "equivalent_wavevectors": 2, "frequency_cm-1": 20, "speed_km_per_s": 2.9, "lifetime_ps": 43, "percent_of_heat": 1.6}], "heat_capacity_weighted_anharmonic_linewidth_percent_of_frequency": 3.6, "cubic_forces_at_classical_thermal_displacements_percent_of_harmonic": 22, "four_phonon_percent_of_heat_carrying_phonons_scattering": 10, "tunnelling_percent_of_conductivity": 13}, "ground_state": {"method": "r²SCAN+rVV10", "program": "dft", "energy_above_hull_meV_per_atom": 0, "magnetic_order": "none"}, "notes_on_the_results": {"notes": ["The conductivity would be 11% higher without four-phonon scattering, and unchanged in the relaxation-time approximation.", "Our own correction for the longest sound waves, which phono3py's mesh samples poorly, gives 10% of the conductivity.", "The grains' walls are taken to scatter every phonon. The conductivity in grains includes 0.17 W/(m K) of tunnelling, which was calculated again with the walls' scattering added to the modes' widths. The values by axis within one grain include tunnelling.", "Tunnelling isn't calculated again for the mean values without four-phonon scattering and with one isotope of each element, but is held at 0.17 W/(m K).", "By the fitted force constants, the lowest optical mode at Γ is 36 cm⁻¹, moving the atoms mostly along a, with 49% of its kinetic energy on Te (29% on Te3 and 11% on Te1), 35% on Ag and 10% on Sr; and the lowest mode of the waves that double the cell, at q = (1/2, 0, 1/2), is 15 cm⁻¹, with 57% of its kinetic energy on Te (34% on Te3 and 15% on Te2), 26% on Ag and 11% on Y. Under 40 cm⁻¹ the fit can be off by tens of cm⁻¹, and can hide a weak instability. A mode can be low because its atoms are heavy, so these shares needn't show which atom is held most loosely.", "A separate calculation of its harmonic spectrum, by frozen waves, found no imaginary mode at its own wavevectors."]}, "run_times": {"this_property": ["Drawing of randomly displaced supercells: 1 s on 4 vCPUs (Intel Xeon).", "r²SCAN+rVV10 single point, 122 runs: from 8 s (36 atoms, 8 k-points) to 1.9 min (60 atoms, 2×2×2 k-mesh) on 16 vCPUs, summing to 61 min.", "r²SCAN DFPT permittivity and Born charges with their ground state (12 atoms, 72 k-points, 216-point k-mesh for the density and further k-points of its own for the field's response): 4.4 min on 16 vCPUs (Intel Xeon).", "phono3py and FourPhonon, phonon Boltzmann transport with three-phonon scattering and randomly sampled four-phonon processes, after a fit of force constants to given forces (12 atoms, 735 three-phonon q-points): 4.7 min on 16 vCPUs (Intel Xeon).", "Together these used 19 vCPU-hours."]}}